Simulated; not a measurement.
{"property": "XPS core-level shifts at a defect", "host": "Hf₀.₅Zr₀.₅O₂ in hafnia's polar orthorhombic form, with Hf and Zr in alternate (001) planes", "formula": "HfZrO4", "space_group": "Pc", "defect": "Si on a site of Hf next to an interstitial O", "symbol": "Si_Hf–O_i(+2)", "charge": 2, "series": ["Core-level shifts of Si in Hf₀.₅Zr₀.₅O₂ in hafnia's polar orthorhombic form, with Hf and Zr in alternate (001) planes", "Core-level shifts of the host's atoms around a guest on a site of Hf next to an interstitial O in Hf₀.₅Zr₀.₅O₂ in hafnia's polar orthorhombic form, with Hf and Zr in alternate (001) planes"], "method": "Every value is calculated by DFT, and not measured, in the plane-wave PAW program VASP 6.6.1. The cell has 144 sites, on a lattice from r²SCAN in our DFT code, with one mean-value k-point, a cutoff of 410 eV and the PAW files Hf_sv_GW, O, Si_GW and Zr_sv. The start is the lowest state of this charge in an earlier search of many sites, shapes and spins, in r²SCAN and HSE06. Its relaxation is in the meta-GGA r²SCAN, as a closed shell. That state's bonds, charges and core levels are used to choose at most three atoms, within 5.5 Å of the defect. On that structure, r²SCAN, the screened hybrid HSE06 and the GGA PBEsol give each one's binding energy as the difference of two total energies (ΔSCF), without and with a whole core hole. Its electron leaves the cell, the valence electrons relax, and the atoms and the other core electrons are held. The hole has no spin, and there is no spin–orbit coupling. Such an energy holds a constant of the PAW file, so only its shift is given, from a reference in the same supercell. Our own code aligns each cell with the perfect one by its far atoms' core levels, and takes out the potential of a charged defect's images, as Kumagai and Oba's point charges (Phys. Rev. B 89, 195205) in the crystal's calculated static permittivity. Bader charges are from critic2, with the smooth valence density summed in the whole density's basins, so they can differ from all-electron ones. The warm-ups start from neutral atoms' density, which in a charged cell draws a harmless warning from VASP's mixer (BRMIX).", "definitions": "A positive shift is to a higher binding energy. It's that between two peaks of one sample, with one Fermi level, in the limit of few defects. A defect that moves the Fermi level also moves all the peaks together, which isn't counted. A charged defect's own potential is counted, with no screening by free carriers or by a nearby defect of the other sign. The initial-state part is from the Kohn–Sham core level in the ground state, and the screening part is the rest, which is negative where the electrons screen the hole better than at the reference. The final state is the one that an SCF with a closed shell reached, and there are no satellites, widths or intensities. Few atoms lie beside a dilute defect, so a shift doesn't show that its peak could be seen. A small v is a vacancy.", "lab_check": "This method missed its lab check, whose mark was a mean miss of 25%. On 36 shifts of a host's atom with one or two known bonds changed, r²SCAN's mean miss was 0.63 eV, or 56% of the measured shifts' mean size (59% in HSE06 and 52% in PBEsol). Of the 34 that were measured at 0.3 eV or more, it gave 33 the right sign and 1 almost no shift, but it gave the smaller shift of Si–H in silicon the wrong sign. All are lines of O, C, Si, Ge or As, so no metal's line was checked, and none was measured at a lone defect in a bulk crystal. They are of the same bond at a surface, at an interface or in a film, where its strain, screening and charge differ. Our shift was too large in 13 of the 14 where our defect was charged (mostly O–H), and too small in 15 of the 22 where it was neutral. On 6 shifts between two forms of a guest, mostly in heavily doped or implanted samples, r²SCAN's mean miss was 2.55 eV (89%), with every sign right. Most of that miss is from two shifts in SiO₂ between forms of opposite charge, which it made about 2.5 times too large.", "known_error": "In our tests in r²SCAN, a cell about twice as large moved 35 shifts at 16 charged defects by a mean 0.02 eV (1.5% of their mean size) and at most 0.08, and 12 shifts at 6 neutral ones by a mean 0.04 eV (6%) and at most 0.15, at a deep defect in silicon. A cutoff of 600 eV with harder PAW files for the light elements moved 20 shifts by a mean 0.01 eV (0.7%). Like atoms' core levels in the perfect cells differ by up to 0.04 eV, and mostly by under 0.01, so a shift of under 0.1 eV means little. Searching 61 defects again, with three times the random moves, found a lower state at 7 of their 183 stable charges (4%).", "notes": ["In our tests on a few gas molecules, the frozen core of this PAW file for Si made Si 2p shifts about 10% larger than all-electron ΔSCF's in PySCF with bonds to F or Cl, and about 20% with bonds to O."], "lines": [{"line": "Si 2p", "atom": "Si2", "which": "the defect's own Si", "neighbours_in_r²SCAN": "4 O at 1.63 to 1.74 Å", "Bader_charge_in_r²SCAN_e": 3.18, "against": "the line of Si_Hf(0) in the same crystal", "shift_eV": {"r²SCAN": 0.36, "HSE06": 0.36, "PBEsol": 0.34}, "agreement_between_methods": "The three methods agree on the sign. They span 0.02 eV, or 6% of their mean size.", "parts_in_r²SCAN_eV": {"initial_state": 0.4, "screening": -0.04}, "alignment_and_images_included_in_r²SCAN_eV": 0.3, "reference_sites_in_r²SCAN": [{"neighbours": "4 O at 1.62 to 1.71 Å and 1 Zr at 2.93 Å", "Bader_charge_e": 3.17}]}, {"line": "O 1s", "atom": "O3", "which": "part of the defect itself, on no site of O's own or sharing one", "neighbours_in_r²SCAN": "1 O at 1.48 Å, 1 Hf at 2.06 Å and 1 Zr at 2.21 Å", "Bader_charge_in_r²SCAN_e": -0.68, "against": "the mean line of O's sites in the perfect crystal", "shift_eV": {"r²SCAN": 2.67, "HSE06": 2.81, "PBEsol": 2.53}, "agreement_between_methods": "The three methods agree on the sign. They span 0.28 eV, or 10% of their mean size.", "parts_in_r²SCAN_eV": {"initial_state": 2.51, "screening": 0.16}, "alignment_and_images_included_in_r²SCAN_eV": 0.25, "reference_sites_in_r²SCAN": [{"share": 0.25, "neighbours": "2 Hf at 2.12 to 2.24 Å and 2 Zr at 2.15 to 2.26 Å", "Bader_charge_e": -1.34, "shift_from_the_mean_eV": 0.21}, {"share": 0.25, "neighbours": "2 Hf at 2.13 to 2.25 Å and 2 Zr at 2.13 to 2.26 Å", "Bader_charge_e": -1.34, "shift_from_the_mean_eV": 0.23}, {"share": 0.25, "neighbours": "2 Hf at 2.04 to 2.13 Å and 1 Zr at 2.17 Å", "Bader_charge_e": -1.32, "shift_from_the_mean_eV": -0.22}, {"share": 0.25, "neighbours": "2 Zr at 2.04 to 2.16 Å and 1 Hf at 2.13 Å", "Bader_charge_e": -1.32, "shift_from_the_mean_eV": -0.22}]}, {"line": "O 1s", "atom": "O1", "which": "of the O at and around the defect, the one with the largest initial-state shift, which is part of the defect itself, on no site of O's own or sharing one", "neighbours_in_r²SCAN": "1 O at 1.47 Å, 1 Si at 1.74 Å, 1 Zr at 2.44 Å and 1 Hf at 2.89 Å", "Bader_charge_in_r²SCAN_e": -0.82, "against": "the mean line of O's sites in the perfect crystal", "shift_eV": {"r²SCAN": 3.49, "HSE06": 3.68, "PBEsol": 3.27}, "agreement_between_methods": "The three methods agree on the sign. They span 0.41 eV, or 12% of their mean size.", "parts_in_r²SCAN_eV": {"initial_state": 3.29, "screening": 0.2}, "alignment_and_images_included_in_r²SCAN_eV": 0.26, "reference_sites_in_r²SCAN": [{"share": 0.25, "neighbours": "2 Hf at 2.12 to 2.24 Å and 2 Zr at 2.15 to 2.26 Å", "Bader_charge_e": -1.34, "shift_from_the_mean_eV": 0.21}, {"share": 0.25, "neighbours": "2 Hf at 2.13 to 2.25 Å and 2 Zr at 2.13 to 2.26 Å", "Bader_charge_e": -1.34, "shift_from_the_mean_eV": 0.23}, {"share": 0.25, "neighbours": "2 Hf at 2.04 to 2.13 Å and 1 Zr at 2.17 Å", "Bader_charge_e": -1.32, "shift_from_the_mean_eV": -0.22}, {"share": 0.25, "neighbours": "2 Zr at 2.04 to 2.16 Å and 1 Hf at 2.13 Å", "Bader_charge_e": -1.32, "shift_from_the_mean_eV": -0.22}]}], "structure_in_r²SCAN": {"shape": "One O lies between the sites, with 1 O at 1.47 Å, 1 Si at 1.74 Å, 1 Zr at 2.44 Å and 1 Hf at 2.89 Å. One Si lies 0.62 Å from a 7-fold site of Hf, with 4 O at 1.63 to 1.74 Å. One O lies between the sites, with 1 O at 1.48 Å, 1 Hf at 2.06 Å and 1 Zr at 2.21 Å. A 4-fold site of O is empty, 1.38 Å from the O, 2.75 Å from the Si and 1.20 Å from the O. The empty site of O is of kind 2 of 4, which has 2 Hf at 2.13 to 2.25 Å and 2 Zr at 2.13 to 2.26 Å in the perfect crystal.", "largest_force_eV_per_Å": 0.02, "triplet_above_the_closed_shell_at_this_structure_and_k_point_eV": 3.24, "nearest_and_most_shifted_atoms": {"columns": "atom, x, y and z (Å from the defect's middle), Bader charge (e), and initial-state shift (eV; Hf 4f, O 1s, Si 2p and Zr 3d) from its own site in the perfect crystal, or for one of the defect's own atoms from its reference", "rows": ["O1 0.234 -0.779 0.052 -0.82 +3.29", "Si2 -1.066 -1.285 1.093 +3.18 +0.40", "O3 0.560 1.614 -0.577 -0.68 +2.51", "O4 0.915 -2.050 -0.239 -0.72 +2.85", "O5 0.871 2.989 -0.137 -0.74 +3.06", "O6 -1.682 -2.462 0.143 -1.51 +0.80", "O7 -0.271 -1.947 2.373 -1.51 +0.94", "O8 -1.989 -0.085 1.760 -1.51 +0.91", "Hf9 2.007 1.355 0.861 +2.63 +0.00", "Zr10 -1.209 1.507 -1.896 +2.67 +0.19", "Zr11 1.602 -0.946 -1.966 +2.65 +0.33", "O12 0.468 0.464 -3.043 -1.34 +0.34", "O13 0.614 0.559 2.157 -1.29 -0.15", "O14 -1.760 2.580 -0.106 -1.30 +0.18", "O15 2.865 0.005 -0.541 -1.34 +0.29", "O16 -2.875 -2.630 2.517 -1.33 +0.33", "Zr17 -1.121 -3.676 3.273 +2.69 +0.48"]}, "references": {"Si_Hf(0)": "One Si lies between the sites, with 4 O at 1.62 to 1.71 Å and 1 Zr at 2.93 Å. A 7-fold site of Hf is empty, 1.30 Å from the Si."}, "primitive_cell_Å": ["0.0000 5.0511 0.0000", "-0.0077 0.0000 5.0781", "5.2654 0.0000 -0.0080"], "supercell_matrix": [[-2, 1, -1], [1, -2, -1], [-1, -2, 1]], "nearest_image_Å": 12.5}, "run_times": ["r²SCAN relaxation in VASP, with core levels and a triplet's single point, 2 runs (144 to 145 atoms): 810 to 950 s each on 16 vCPUs (AMD EPYC, Intel Xeon).", "r²SCAN relaxation of the perfect cell in VASP, with core levels (144 atoms): 748 s on 16 vCPUs (AMD EPYC).", "r²SCAN single point in VASP, and its Bader charges in critic2, 3 runs (144 to 145 atoms): 155 to 282 s each on 16 vCPUs (AMD EPYC, Intel Xeon).", "r²SCAN single points without a core hole and with each, in VASP, from a semilocal warm-up, 3 runs (144 to 145 atoms): 381 to 1,071 s each on 16 vCPUs (AMD EPYC).", "HSE06 single point without a core hole, in VASP, from a semilocal warm-up, 3 runs (144 to 145 atoms): 1,209 to 1,728 s each on 16 vCPUs (AMD EPYC, Intel Xeon).", "HSE06 single point with a core hole, in VASP, from a semilocal warm-up, 8 runs (144 to 145 atoms): 953 to 1,686 s each on 16 vCPUs (AMD EPYC, Intel Xeon).", "PBEsol single points without a core hole and with each, in VASP, from a semilocal warm-up, 3 runs (144 to 145 atoms): 263 to 812 s each on 16 vCPUs (AMD EPYC).", "PBEsol single point without a core hole, in VASP, from a semilocal warm-up (144 atoms): 122 s on 16 vCPUs (AMD EPYC)."]}